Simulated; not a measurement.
{"formula": "Tl2PaBr4Cl2", "space_group": "C2/m", "property": "magnetic ground state among collinear orders", "method": {"name": "r²SCAN+rVV10", "program": "dft", "known_error": "On compounds of Ce, Yb and the actinides in our tests, it told rightly whether a magnet has a net moment or is an antiferromagnet in 29 of 41, and gave moments to 30 of 43 that have no magnetic order. Its competing phases and elements may have used any of our builds. Put on one zero, their energies agreed within 0.13 meV per atom in nine of ten, but about one magnetic run in fifty ended in another state."}, "notes": ["The moments are spins alone, and a site's is that within a sphere whose radius is about 0.4 of its atom's shortest bond.", "The values with spin–orbit coupling rest on a further run, with no atom moved and the spins started along c. All the others leave it out.", "Few compounds of Pa have been made, so a missing competing phase is likelier than usual.", "A partly filled 5f shell has several states in r²SCAN, and a calculation can end in one that is up to 0.1 eV per atom above the lowest, with another gap and another ranking of the magnetic orders.", "The moments on protactinium are the spins alone, without the orbital moment, which opposes the spin and is usually as large or larger. The real moments on protactinium, and their order, may be quite different, or they may vanish.", "r²SCAN puts the filled 5f levels of protactinium too high and the empty ones too low, so the real gap may be much wider than r²SCAN's, as it was by 1.5 to 2 eV in our tests of three dioxides.", "With spin–orbit coupling a gap in r²SCAN+rVV10 is usually too narrow, so it needn't be nearer the real one than the gap without."], "caution": "Some of these results are doubtful; see the notes after them.", "values": {"magnetic_order": "ferromagnetic", "kind_of_order_is_decided_in_this_method": false, "net_moment_μB_per_formula_unit": 1.0, "magnetisation_T": 0.04, "site_moments_μB": {"Pa": 0.91}, "with_spin_orbit": {"sizes_of_spin_moments_μB": {"Pa": 0.84}, "net_spin_moment_μB_per_formula_unit": 0.93}, "without_it_on_the_same_k_points": {"sizes_of_spin_moments_μB": {"Pa": 0.91}, "net_spin_moment_μB_per_formula_unit": 1.0}, "list_of_orders": [{"order": "spins opposed in half of the Pa–Pa pairs at 7.37 Å and half at 7.40 Å", "energy_meV_per_magnetic_atom": -0.2}, {"order": "spins opposed in all of the Pa–Pa pairs at 7.37 Å and none at 7.40 Å", "energy_meV_per_magnetic_atom": -0.1}, {"order": "spins opposed in all of the Pa–Pa pairs at 7.37 Å and all at 7.40 Å", "energy_meV_per_magnetic_atom": -0.1}, {"order": "spins opposed in none of the Pa–Pa pairs at 7.37 Å and all at 7.40 Å", "energy_meV_per_magnetic_atom": 0.0}, {"order": "parallel spins", "energy_meV_per_magnetic_atom": 0}]}, "structure": {"cell": {"a": 12.714, "b": 7.567, "c": 7.736, "beta": 127.74}, "sites": [["Tl", "4i", 0.2427, 0, 0.7416], ["Pa", "2a", 0, 0, 0], ["Br", "8j", 0.0453, 0.2572, 0.7913], ["Cl", "4i", 0.2527, 0, 0.3332]], "relaxed_in": "r²SCAN+rVV10", "starting_structure": "a calculated one from the Alexandria database"}, "ground_state": {"method": "r²SCAN+rVV10", "program": "dft", "energy_above_hull_meV_per_atom": 8}, "notes_on_the_results": {"notes": ["By their coarse meshes of k-points, the list's energies can be several meV off.", "The crystal's relaxation moved far from the starting structure.", "The magnetic order is undecided, since the lowest states are too close to rank with confidence. One of them has opposed spins and no net moment, and the values are for another. The spins lie 7.4 Å or more apart and hardly couple, so they would be paramagnetic at all but the lowest temperatures.", "No state is clearly lower than this one, of those found from ten collinear starts. The list's distances and energies, per Pa, are from rougher runs with fewer k-points, on the structure relaxed from parallel spins. With the full k-points, and relaxed only where that promised a gain, the best other state lies 0.2 meV per Pa lower. That is so slight that parallel spins are shown by convention. The gap depends on the order: in r²SCAN+rVV10 and on the same k-points, another state, with opposed spins and no net moment, has a gap that is 0.08 eV wider. The list leaves out the state without moments, which lies at +572."]}}